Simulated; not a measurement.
{"series": "Ions by the loss of Cp from MnCp(CO)2L (L neutral), in the gas", "what_changes": "the ligand L", "about": "These values are gathered from the members' own records, and the series may have further members that aren't given here. A pair of members is compared in the methods that have both. The methods disagree on it if two put it in opposite orders, each by more than any stated margin, and it's otherwise too close to tell if one is within that margin. Signs are counted likewise. A percentage is null where the mean size is within the margin. Agreement between methods doesn't show that they're right.", "quantities": [{"quantity": "the threshold at 0 K of dissociative attachment, with the electron on what is lost, in eV"}, {"quantity": "the threshold at 0 K of dissociative ionisation, in eV", "methods_and_checks": ["A threshold is the least energy that an electron has to bring for the parts at rest, with no barrier or resonance calculated, and a negative one means that the step gives out energy. Single points in PySCF, in a triple-zeta basis with diffuse functions (quadruple zeta for CCSD(T)), on ωB97X-D3(BJ) structures, with a shared spin–orbit shift and, unless the value is vertical, zero-point energy. A member may never have been made. Each ion has the lowest form that any start reached. Other isomers weren't searched for, and may lie lower. The check that follows covers only the members that are marked as within it. On 16 measured thresholds of dissociative ionisation (of halomethanes, three hydrides and three carbonyls), ωB97M-V is off by a mean of 0.25 eV (2.1%), which passes the limit of 3% that was set beforehand, as do its trends."], "members": [{"member": "e⁻ + MnCp(C2H4)(CO)2 → Mn(C2H4)(CO)2⁺ + Cp + 2 e⁻ (L = C2H4, ethylene)", "note": "The double hybrid lies 0.78 eV outside the other functionals' range for this value. Either side may be wrong, as where one determinant describes a species badly.", "ωB97M-V": 9.72, "PBE0-D3(BJ)": 9.79, "r²SCAN-D4": 10.72, "B2GP-PLYP-D3(BJ)": 11.5}, {"member": "e⁻ + MnCp(CO)2(N2) → Mn(CO)2(N2)⁺ + Cp + 2 e⁻ (L = N2, dinitrogen)", "note": "It's within the check.", "ωB97M-V": 10.25, "PBE0-D3(BJ)": 10.46, "r²SCAN-D4": 11.47, "B2GP-PLYP-D3(BJ)": 11.75}, {"member": "e⁻ + MnCp(CO)2(CNMe) → Mn(CO)2(CNMe)⁺ + Cp + 2 e⁻ (L = CNMe, methyl isocyanide)", "note": "It's within the check. The double hybrid lies 0.83 eV outside the other functionals' range for this value. Either side may be wrong, as where one determinant describes a species badly.", "ωB97M-V": 9.71, "PBE0-D3(BJ)": 9.88, "r²SCAN-D4": 10.85, "B2GP-PLYP-D3(BJ)": 11.67}, {"member": "e⁻ + MnCp(CO)2(PF3) → Mn(CO)2(PF3)⁺ + Cp + 2 e⁻ (L = PF3, trifluorophosphine)", "note": "The double hybrid lies 0.88 eV outside the other functionals' range for this value. Either side may be wrong, as where one determinant describes a species badly.", "ωB97M-V": 11.09, "PBE0-D3(BJ)": 11.19, "r²SCAN-D4": 12.14, "B2GP-PLYP-D3(BJ)": 13.03}, {"member": "e⁻ + MnCp(CO)2(PH3) → Mn(CO)2(PH3)⁺ + Cp + 2 e⁻ (L = PH3, phosphine)", "note": "The double hybrid lies 0.92 eV outside the other functionals' range for this value. Either side may be wrong, as where one determinant describes a species badly.", "ωB97M-V": 9.99, "PBE0-D3(BJ)": 10.1, "r²SCAN-D4": 11.04, "B2GP-PLYP-D3(BJ)": 11.96}, {"member": "e⁻ + MnCp(CO)2(NH3) → Mn(CO)2(NH3)⁺ + Cp + 2 e⁻ (L = NH3, ammine)", "note": "In the reference determinant of B2GP-PLYP-D3(BJ), Mn(CO)2(NH3)⁺ is a mixture of spins (⟨S²⟩ is 6.49, against 6.00 for a pure quintet), which makes B2GP-PLYP-D3(BJ) less sure.", "ωB97M-V": 9.18, "PBE0-D3(BJ)": 9.2, "r²SCAN-D4": 10.12, "B2GP-PLYP-D3(BJ)": 10.64}, {"member": "e⁻ + MnCp(CO)2(NCMe) → Mn(CO)2(NCMe)⁺ (rearranged) + Cp + 2 e⁻ (L = NCMe, acetonitrile)", "note": "Mn(CO)2(NCMe)⁺ has 1 stretched or broken Mn–C bond (3.20 Å). So this value isn't comparable with an intact ion's. The double hybrid lies 0.61 eV outside the other functionals' range for this value. Either side may be wrong, as where one determinant describes a species badly. In the reference determinant of B2GP-PLYP-D3(BJ), Mn(CO)2(NCMe)⁺ is a mixture of spins (⟨S²⟩ is 6.49, against 6.00 for a pure quintet), which makes B2GP-PLYP-D3(BJ) less sure.", "ωB97M-V": 9.02, "PBE0-D3(BJ)": 9.11, "r²SCAN-D4": 10.05, "B2GP-PLYP-D3(BJ)": 10.66}, {"member": "e⁻ + MnCp(CO)2(OH2) → Mn(CO)2(OH2)⁺ + Cp + 2 e⁻ (L = OH2, aqua)", "note": "In the reference determinant of B2GP-PLYP-D3(BJ), Mn(CO)2(OH2)⁺ is a mixture of spins (⟨S²⟩ is 6.50, against 6.00 for a pure quintet), which makes B2GP-PLYP-D3(BJ) less sure.", "ωB97M-V": 9.19, "PBE0-D3(BJ)": 9.18, "r²SCAN-D4": 10.12, "B2GP-PLYP-D3(BJ)": 10.55}], "agreement": {"margin": 0.05, "all methods": {"on_each_member's_sign": {"agree": 8, "disagree": 0}, "on_each_pair's_order": {"agree": 23, "disagree": 2, "too_close_to_tell": 3}}, "PBE0-D3(BJ) against ωB97M-V": {"on_each_member's_sign": {"agree": 8, "disagree": 0}, "on_each_pair's_order": {"agree": 26, "disagree": 0, "too_close_to_tell": 2}, "mean_difference": 0.095, "mean_absolute_difference_as_percent_of_the_mean_size": 1.0, "mean_absolute_difference_in_changes_between_members_as_percent_of_their_mean_size": 10.9}, "r²SCAN-D4 against ωB97M-V": {"on_each_member's_sign": {"agree": 8, "disagree": 0}, "on_each_pair's_order": {"agree": 26, "disagree": 0, "too_close_to_tell": 2}, "mean_difference": 1.04, "mean_absolute_difference_as_percent_of_the_mean_size": 10.7, "mean_absolute_difference_in_changes_between_members_as_percent_of_their_mean_size": 14.4}, "B2GP-PLYP-D3(BJ) against ωB97M-V": {"on_each_member's_sign": {"agree": 8, "disagree": 0}, "on_each_pair's_order": {"agree": 23, "disagree": 2, "too_close_to_tell": 3}, "mean_difference": 1.7, "mean_absolute_difference_as_percent_of_the_mean_size": 17.4, "mean_absolute_difference_in_changes_between_members_as_percent_of_their_mean_size": 37.0}}}, {"quantity": "the threshold at 0 K of dissociative attachment, with the electron on what remains, in eV"}]}